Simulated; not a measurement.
{"formula": "LaAg2PuO2Se2", "space_group": "P4mm", "property": "altermagnetism and spin splitting", "method": {"name": "r²SCAN", "program": "dft", "known_error": "Its classing of a given order agreed with a second analysis for all 137 antiferromagnets in our tests, so it is as sure as the calculated order and structure."}, "notes": ["These values belong to the calculated collinear order, which may well not be the real one, and another order would have others.", "In the calculated order, spins are opposed in half of the Pu–Pu pairs at 4.08 Å and in all at 5.77 Å. The real crystal's pattern can be another.", "The values leave out spin–orbit coupling.", "The remaining notes are on the crystal's structure and ground state.", "A partly filled 5f shell has several states in r²SCAN, and a calculation can end in one that is up to 0.1 eV per atom above the lowest, with another gap and another ranking of the magnetic orders.", "The moments on plutonium are the spins alone, without the orbital moment, which opposes the spin and is usually as large or larger. The real moments on plutonium, and their order, may be quite different, or they may vanish. With five 5f electrons plutonium's real moment is about 1 μB at most, and with six it is zero, so a larger spin here doesn't mean a larger real moment.", "r²SCAN puts the filled 5f levels of plutonium too high and the empty ones too low, so the real gap may be much wider than r²SCAN's.", "The ground state's two gaps alone don't show whether spin–orbit coupling has inverted the bands.", "With spin–orbit coupling a gap in r²SCAN is usually too narrow, unless the bands are inverted, so it needn't be nearer the real one than the gap without.", "r²SCAN can choose the wrong magnetic order, or give one to a crystal that really has none."], "structure": {"cell": {"a": 4.079, "c": 9.404}, "sites": [["Ag", "2c", 0.5, 0, 0], ["La", "1a", 0, 0, 0.3756], ["Pu", "1b", 0.5, 0.5, 0.6318], ["O", "2c", 0.5, 0, 0.509], ["Se", "1a", 0, 0, 0.8021], ["Se", "1b", 0.5, 0.5, 0.2028]], "relaxed_in": "r²SCAN", "starting_structure": "a calculated one from the Open Quantum Materials Database"}, "values": {"is_altermagnet": false, "largest_spin_moment_within_a_sphere_μB": 4.37}, "ground_state": {"method": "r²SCAN", "program": "dft", "energy_above_hull_meV_per_atom": 24, "magnetic_order": "antiferromagnetic"}, "notes_on_the_results": {"notes": ["It isn't an altermagnet, since a translation takes one spin's atoms to the other's, which makes the two spins' bands the same at every k-point. None of the orders that were searched is one."]}}